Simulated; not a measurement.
{"step": "Si–H + H on an anion → bare Si + H₂, in a cell of charge +1", "site": "a dangling bond on Si, backed by three C", "place": "0.7 Å into the 4H-SiC from interface 1, the Si face, (0001), of 4H-SiC under nitrided SiO₂", "stack": "nitrided SiO₂ on the polar faces of 4H-SiC", "series": ["H that takes the H off one passivated site (at H183, a dangling bond on Si, backed by three C) in a stack of nitrided SiO₂ on the polar faces of 4H-SiC, by that H", "the step X–H + H on an anion → bare X + H₂, in a cell of charge +1 (X is the site's own atom), at the dangling bonds in a stack of nitrided SiO₂ on the polar faces of 4H-SiC"], "model": "The clean cell has 283 atoms and is 11.1 × 11.1 Å in the plane. It repeats 15 Å of 4H-SiC and 12 Å of amorphous SiO₂, with no vacuum. In the plane the 4H-SiC has r²SCAN's lattice constant (a = 3.078 Å). The film is one small, fully bonded network of about 2.3 g/cm³, which stands in for the glass. It has five N atoms near interface 1, but its band edges and permittivity are taken as the pure oxide's. Interface 1 has six Si–O and five Si–N bonds to the film, with one C adatom on three Si. Interface 2 has three C–Si and three C–O bonds to the film, with eight threefold N atoms in place of C. The cell is one of 48 networks that were annealed by switching bonds under a model of springs, with three H atoms on chosen sorts of site. The learned potential PET-MAD relaxed the lowest, and r²SCAN chose among eight for a low energy, a clean gap, a small field in the channel and a usual density. The cell was aged until 47 anneals and pushes with PET-MAD proposed nothing that r²SCAN put 0.01 eV lower. r²SCAN then relaxed its atoms and its period. A real interface has many local structures, and this is only one.", "method": "Plane-wave PAW DFT in our DFT code, with waves that fade out about a cutoff of 510 eV and end at 561, the one k-point (¼, ¼, ¼) and 0.01 eV of Gaussian smearing. A model of springs sketched routes for this step, with its possible partners and the sides from which they meet. A learned potential followed those, and proposed 4 routes. The meta-GGA r²SCAN took a single point at each one's top, and relaxed the ends of the lowest 3, with all atoms free in a fixed lattice. It ran a climbing-image nudged elastic band of five inner images on 1 of them. The screened hybrid HSE06 then relaxed that route's ends and band again. The values in the double range-separated hybrid HISS are single points on HSE06's structures. A charge's periodic images are removed by this study's own solution of Komsa and Pasquarello's model for layered dielectrics. A band edge is the bulk's in the same functional, lined up by the potential in its layer. Every functional's start, top and end were solved with a search for lower electronic states. This is one step at one site of one model, and another mechanism can be lower. The energies have no vibrations, tunnelling or temperature.", "known_errors": "Against 10 measured activation energies of H₂'s reaction with dangling bonds and of the H's loss, with zero-point terms, HSE06 was 0.35 eV off on average (16% of their size). That missed our marks, but beat predicting no change between like cases. The others' mean misses were: HISS 0.36 eV (17%), r²SCAN 0.39 eV (18%). At the Si and Ge of a channel, its barriers counted from H₂ in the gas were on average 0.33 eV too low (21%), and its energies to free an H atom 0.48 eV too high (18%). Some of the measured barriers count from H₂ dissolved in the oxide, which could move that first error by 0.1 eV (6%) either way. Those are all in Si, SiGe, SiC or SiO₂, and no other material's, passivant's or step's energy was checked. In 162 cases drawn at random, a wider search from another seed found a top over 0.1 eV lower in r²SCAN for 11, by up to 1.05 eV (65% of its barrier). In 124 cases, VASP's r²SCAN barrier on the same structures differed by 0.01 eV on average (0.9%). A site alone was relaxed once from the clean stack's structure, with no search for lower forms. ", "conventions": "The reaction energy is the end's less the start's. Each is this route's own local minimum, with the reactants or the products side by side, and their lowest form can lie well under it. Atoms keep their numbers in the clean stack, but for added ones and the site's own H, which follow those, and z runs across the layers. Each near atom is given in one periodic image, so a bond may cross the cell's edge. An IAO charge is an atom's charge in our DFT code's intrinsic atomic orbitals. This thin cell's gap is wider than the bulk's, so it can hold a carrier on atoms that it would leave in a thick layer.", "bonds_in_HSE06": {"broken": ["Si177–H284", "N186–H285"], "formed": ["H284–H285"]}, "barrier_eV": {"HSE06": 1.16, "HISS": 1.29, "r²SCAN": 1.08}, "reverse_barrier_eV": {"HSE06": 0.09, "HISS": 0.13, "r²SCAN": 0.08}, "reaction_energy_eV": {"HSE06": 1.08, "HISS": 1.16, "r²SCAN": 1.0}, "eV over the neutral dangling bond alone, H₂ in the gas and a hole at the valence edge of 4H-SiC": {"start": {"HSE06": -2.75, "HISS": -3.16, "r²SCAN": -2.24}, "top": {"HSE06": -1.59, "HISS": -1.87, "r²SCAN": -1.16}, "end": {"HSE06": -1.68, "HISS": -2.0, "r²SCAN": -1.24}}, "agreement_of_the_functionals": {"spread_of_the_barrier": "0.21 eV, or 18% of HSE06's barrier", "all_give_the_reaction_energy_one_sign": true}, "paths": {"HSE06": {"distance_along_it_angstrom": [0.0, 0.33, 0.74, 1.11, 1.3, 1.68, 1.97], "uncorrected_energy_eV": [0.0, 0.06, 0.79, 1.18, 1.16, 1.12, 1.11], "lengths_angstrom": {"Si177–H284": [1.5, 1.5, 1.6, 1.77, 1.85, 1.96, 2.04], "N186–H285": [1.03, 1.04, 1.28, 1.72, 1.9, 2.19, 2.4], "H284–H285": [1.8, 1.61, 1.13, 0.85, 0.81, 0.78, 0.77]}}, "r²SCAN": {"distance_along_it_angstrom": [0.0, 0.28, 0.61, 0.93, 1.23, 1.69, 2.07], "uncorrected_energy_eV": [0.0, 0.02, 0.25, 0.95, 1.1, 1.05, 1.03], "lengths_angstrom": {"Si177–H284": [1.5, 1.5, 1.53, 1.65, 1.79, 1.96, 2.08], "N186–H285": [1.03, 1.03, 1.09, 1.43, 1.77, 2.15, 2.42], "H284–H285": [1.81, 1.71, 1.38, 1.02, 0.84, 0.78, 0.77]}}}, "hydrogen's_vibrations_in_r²SCAN": {"moving_atoms_with_all_others_held": ["H284", "H285"], "harmonic_modes_per_cm": {"start": [786, 881, 1020, 1110, 2101, 3150], "top": ["231i", 555, 878, 955, 1237, 2903], "end": [291, 349, 411, 504, 758, 4002]}, "zero_point_energy_to_add_eV": {"barrier": {"H": -0.156, "D": -0.11}, "reverse_barrier": {"H": 0.013, "D": 0.009}, "reaction_energy": {"H": -0.169, "D": -0.12}}}, "rates": {"about": "Estimates as (kT/h) exp(−barrier/kT), with any zero-point term above, and with no entropy or tunnelling. They are for atoms that already lie as at that end, so the supply of a reactant isn't in them. A barrier under 0.15 eV has none, nor has a path with no top between its ends, or an end that is held or that lies over a dip. The isotope ratio is from the harmonic partition functions of the modes above. An error of 0.1 eV is a factor of 18 at 125 °C, and of 6 at 400 °C.", "forward at 125 °C": {"log10_per_second": {"HSE06": 0.2, "HISS": -1.4, "r²SCAN": 1.2}, "spread_in_decades": 2.6, "rate_over_that_with_D_for_every_moving_H": 3.6}, "forward at 400 °C": {"log10_per_second": {"HSE06": 5.6, "HISS": 4.7, "r²SCAN": 6.2}, "spread_in_decades": 1.5, "rate_over_that_with_D_for_every_moving_H": 2.2}}, "electrons_in_HSE06": {"gap of 4H-SiC, eV": 3.13, "start": {"iao_charges": {"H284": -0.14, "H285": 0.33, "Si177": 0.91, "N186": -0.93}}, "top": {"iao_charges": {"H284": -0.01, "H285": 0.17, "Si177": 1.09, "N186": -1.07}, "localised orbitals over the valence edge of 4H-SiC": [{"eV": 3.05, "spin": "both", "filling": 0.0, "largest_shares": {"Si177": 0.18, "Si146": 0.06, "H284": 0.06, "H285": 0.06}}]}, "end": {"iao_charges": {"H284": 0.07, "H285": 0.08, "Si177": 1.14, "N186": -1.13}, "localised orbitals over the valence edge of 4H-SiC": [{"eV": 2.77, "spin": "both", "filling": 0.0, "largest_shares": {"Si177": 0.25, "Si146": 0.05, "H284": 0.05, "H285": 0.05}}]}}, "ends_in_HSE06": {"start": [{"atom": "H284", "bonds_angstrom": {"Si177": 1.495}}, {"atom": "H285", "bonds_angstrom": {"N186": 1.03}}, {"atom": "Si177", "bonds_angstrom": {"H284": 1.495, "C161": 1.877, "C164": 1.888, "C163": 1.894}, "bond_angles_degrees": [107.6, 107.9, 107.9, 109.4, 110.8, 113.1]}, {"atom": "N186", "bonds_angstrom": {"H285": 1.03, "Si210": 1.813, "Si205": 1.84, "Si179": 1.868}, "bond_angles_degrees": [102.7, 103.1, 105.4, 108.6, 112.3, 122.5]}], "end": [{"atom": "H284", "bonds_angstrom": {"H285": 0.773}}, {"atom": "H285", "bonds_angstrom": {"H284": 0.773}}, {"atom": "Si177", "bonds_angstrom": {"C163": 1.824, "C164": 1.828, "C161": 1.831}, "bond_angles_degrees": [115.6, 116.4, 118.0]}, {"atom": "N186", "bonds_angstrom": {"Si210": 1.731, "Si179": 1.735, "Si205": 1.747}, "bond_angles_degrees": [111.7, 112.2, 124.8]}]}, "near_atoms_in_HSE06_angstrom": {"start": {"H285": [0.79, 0.11, 0.18], "H284": [-0.99, 0.03, -0.14], "N186": [1.68, -0.4, 0.15], "Si177": [-1.03, 0.03, -1.64], "Si210": [1.26, -1.99, 0.91], "C163": [0.28, -1.19, -2.26], "O251": [0.82, 2.45, 0.01], "Si179": [1.97, -0.67, -1.67], "O226": [0.5, -1.48, 2.2], "O232": [0.24, -2.79, -0.03], "C164": [-0.61, 1.77, -2.23], "Si205": [2.83, 0.59, 1.19], "Si180": [1.08, 2.32, -1.64], "O273": [2.1, 1.48, 2.29], "C165": [2.4, 1.06, -2.17], "C161": [-2.75, -0.53, -2.15], "O263": [-1.76, -0.58, 3.15], "O282": [2.67, -2.77, 1.08], "O278": [3.39, -0.58, 2.14], "N185": [4.13, 1.16, 0.25], "O255": [-4.21, 0.69, -0.01], "Si148": [0.27, -1.2, -4.14], "Si174": [-4.03, 0.74, -1.64], "Si149": [-0.6, 1.76, -4.12], "Si146": [-2.73, -0.5, -4.08]}, "top, those over 0.1 Å from the start": {"H285": [0.0, 0.0, 0.0], "H284": [-0.84, 0.09, -0.03], "Si177": [-0.99, 0.03, -1.79], "Si205": [2.73, 0.55, 1.14]}, "end, those over 0.1 Å from the start": {"H285": [-0.58, 0.12, 0.16], "H284": [-1.35, 0.07, 0.15], "Si177": [-1.02, 0.02, -1.86], "Si205": [2.76, 0.54, 1.14]}}, "run_times": ["r²SCAN relaxation in our DFT code (283 atoms): 42 s on 16 vCPUs (AMD EPYC).", "r²SCAN single point with a search for lower states in our DFT code, 5 runs (282 to 284 atoms): 96 to 374 s each on 16 vCPUs (AMD EPYC, Intel Xeon).", "sketches of the reaction's routes from a model of springs: 3 s on 2 vCPUs (AMD EPYC).", "searches for saddles and their ends with a learned potential, and not DFT (284 atoms): 33 s on one shared H100.", "r²SCAN single point in our DFT code, 4 runs (284 atoms): 29 to 107 s each on 16 vCPUs (AMD EPYC, Intel Xeon).", "r²SCAN relaxation of a reaction's end in our DFT code, 7 runs (282 to 284 atoms): 54 to 208 s each on 16 vCPUs (AMD EPYC, Intel Xeon).", "r²SCAN elastic band in our DFT code (284 atoms): 457 s on 16 vCPUs (AMD EPYC).", "HSE06 relaxation in our DFT code (283 atoms): 272 s on 16 vCPUs (AMD EPYC).", "HSE06 single point with a search for lower states in our DFT code (283 atoms): 34 s on one H100.", "HSE06 relaxation of a reaction's end in our DFT code, 2 runs (284 atoms): 281 to 353 s each on 16 vCPUs (AMD EPYC, Intel Xeon 6975P-C).", "HSE06 elastic band in our DFT code (284 atoms): 3,795 s on 32 vCPUs (Intel Xeon).", "HSE06 single point with a search for lower states in our DFT code, 3 runs (284 atoms): 473 to 721 s each on 32 vCPUs (AMD EPYC, Intel Xeon).", "HSE06 relaxation of a reaction's end in our DFT code (282 atoms): 18 s on one H200.", "HSE06 single point with a search for lower states in our DFT code (282 atoms): 27 s on one H200.", "HISS single point with a search for lower states in our DFT code, 3 runs (284 atoms): 685 to 965 s each on 32 vCPUs (AMD EPYC 9755, Intel Xeon).", "HISS single point with a search for lower states in our DFT code, 2 runs (282 to 283 atoms): 48 to 56 s each on one H200.", "r²SCAN displacements of hydrogen in our DFT code, 3 runs (284 atoms): 546 to 601 s each on 16 vCPUs (Intel Xeon Platinum 8375C, Intel Xeon Platinum 8488C)."]}